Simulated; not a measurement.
{"formula": "BaNiSn2Ge", "space_group": "I4mm", "property": "surface energy and work function", "of": {"face": "(1 0 1)", "terminations": ["Ba, with Sn at 1.06 Å and Ni at 1.52 Å beneath it as cut", "Sn, with Ge at 0.75 Å beneath it as cut"]}, "method": {"name": "r²SCAN on a slab", "program": "dft", "known_error": "In our r²SCAN tests, work functions were 0.2 eV too low on average and up to 0.7 (37 faces of 16 crystals), and five elements' mean surface energies within 21% of measurement; compounds' are untested."}, "notes": ["The slab has no spin, so any moment that Ni would take up at the face is left out.", "The surface stress is rough: in our test on one face of a metal, it went from 0.8 to 1.9 N/m with the mesh and the thickness.", "The cut breaks 14.5 Ba–Sn (3.54 to 3.59 Å), 7.3 Ba–Ge (3.42 Å), 7.3 Ba–Ni (3.68 Å), 7.3 Sn–Sn (3.32 Å), 3.6 Ni–Sn (2.61 Å) and 3.6 Sn–Ge (3.00 Å) bonds per nm², for the two new faces together.", "The slab's two sides differ, so its energy and stress are their means, and any pair of numbers is in the order of the terminations.", "The slab is bare and stoichiometric. A learned potential (PET-OMat) chose its cut and starting positions, from which r²SCAN relaxed it, with its middle held. A reconstruction may have been missed, and no other thickness was tried.", "The values leave out spin–orbit coupling."], "structure": {"cell": {"a": 4.701, "c": 10.723}, "sites": [["Ba", "2a", 0, 0, 0], ["Ni", "2a", 0, 0, 0.3521], ["Sn", "4b", 0, 0.5, 0.2469], ["Ge", "2a", 0, 0, 0.5737]], "relaxed_in": "r²SCAN", "starting_structure": "a calculated one from the Open Quantum Materials Database", "slab": {"atoms": 20, "thickness_A": 17.2, "surface_cell": {"a": 4.7, "b": 6.31, "gamma": 111.9}}}, "values": {"mean_surface_energy_J_per_m2": 0.81, "work_function_eV": [1.79, 4.55], "mean_tensile_surface_stress_averaged_over_directions_N_per_m": 1.4, "outer_atoms_move_out_from_slab_middle_A": [{"Ba": -0.11}, {"Sn": 0.0}]}, "ground_state": {"method": "r²SCAN", "program": "dft", "energy_above_hull_meV_per_atom": 48, "magnetic_order": "none"}, "notes_on_the_results": {"notes": ["Another cut of this face gives 0.75 J/m², as the mean of its two sides."]}, "run_times": {"this_property": ["The learned potential PET-OMat, first guess at the structure, which DFT may not use (5 atoms): 9 s on 4 vCPUs (AMD EPYC).", "The learned potential PET-OMat, screening and relaxations of candidate slabs, 3 runs (at most 112 atoms): from 39 s (1 face) to 2.4 min (12 faces) on 16 vCPUs (AMD EPYC), summing to 3.7 min.", "r²SCAN relaxation in a fixed cell, 5 runs (cell with vacuum): from 29 s (15 atoms, 64 k-points, 4 steps) to 2.4 min (40 atoms, 24 k-points, 5 steps) on 16 vCPUs (Intel Xeon), summing to 7.5 min.", "r²SCAN single point, 6 runs: from 46 s (10 atoms, 1,053 k-points) to 2.2 min (40 atoms, 54 k-points, cell with vacuum) on 16 vCPUs (Intel Xeon), summing to 9.5 min.", "r²SCAN single point, 4 runs: from 97 s (5 atoms, 1,872 k-points) to 3.0 min (5 atoms, 1,863 k-points) on 4 vCPUs (Intel Xeon), summing to 8.2 min.", "Together these used 6.1 vCPU-hours.", "These runs were for 5 cuts of its faces together."]}}